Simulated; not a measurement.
{"formula": "La6RhO12", "space_group": "R-3", "property": "infrared spectrum", "method": {"name": "r²SCAN, from the harmonic vibrations at Γ and the Born charges, with those charges from Berry phases, and with the electronic permittivity in HSE06", "program": "dft", "known_error": "In our tests of r²SCAN on 200 measured infrared and Raman lines of 41 crystals, half of the frequencies were within 1.6% and nine in ten within 7%, soft ones worst, but no intensity was compared with a measurement; none of those tests was on a magnet."}, "notes": ["In our tests HSE06's electronic permittivity was 5% below the measured one in MnO, and 7 to 25% below PBEsol+U's in four oxides.", "By symmetry, the optical modes are 9Ag + 9Eg, seen in Raman spectra alone; and 9Au + 9Eu, seen in infrared spectra alone.", "Only a few kinds of bond are examined in naming a mode's motion, so it may also stretch others.", "The lines are at their harmonic, transverse frequencies. Stability away from Γ wasn't calculated. Intensities are areas, averaged over directions and for a mole of the formula as it's written. A relative one has the largest as 100, and is null where symmetry forbids the line. Brackets give the direction of the field that is absorbed. Only the main shares of the kinetic energy are given.", "The remaining notes are on the crystal's structure and ground state.", "r²SCAN can choose the wrong magnetic order, or give one to a crystal that really has none."], "caution": "The crystal's structure or ground state is in some doubt; see the notes after the results.", "structure": {"cell": {"a": 10.286, "c": 9.934}, "sites": [["La", "18f", 0.0486, 0.2566, 0.6489], ["Rh", "3a", 0, 0, 0], ["O", "18f", 0.0381, 0.2281, 0.4052], ["O", "18f", 0.0428, 0.178, 0.894]], "relaxed_in": "r²SCAN", "starting_structure": "a calculated one from the Alexandria database"}, "values": {"infrared_active_lines": 18, "strongest_line_cm-1": 317, "its_intensity_km_per_mol": 6601, "total_intensity_km_per_mol": 23461, "highest_polar_longitudinal_frequency_cm-1": 614, "lines": [{"frequency_cm-1": 83, "symmetry": "Eg", "relative_intensity": null, "raman_active": true, "kinetic_energy": "La 95%"}, {"frequency_cm-1": 95, "symmetry": "Au (∥ c)", "relative_intensity": 0, "raman_active": false, "kinetic_energy": "La 96%"}, {"frequency_cm-1": 105, "symmetry": "Eg", "relative_intensity": null, "raman_active": true, "kinetic_energy": "La 94%"}, {"frequency_cm-1": 106, "symmetry": "Ag", "relative_intensity": null, "raman_active": true, "kinetic_energy": "La 98%"}, {"frequency_cm-1": 110, "symmetry": "Eu (⊥ c)", "relative_intensity": 8, "raman_active": false, "kinetic_energy": "La 94%"}, {"frequency_cm-1": 125, "symmetry": "Ag", "relative_intensity": null, "raman_active": true, "kinetic_energy": "La 98%"}, {"frequency_cm-1": 133, "symmetry": "Eu (⊥ c)", "relative_intensity": 29, "raman_active": false, "kinetic_energy": "O 44%, Rh 33%, La 23%", "motion": "shifts RhO₆ groups"}, {"frequency_cm-1": 150, "symmetry": "Au (∥ c)", "relative_intensity": 9, "raman_active": false, "kinetic_energy": "Rh 51%, O 28%, La 20%", "motion": "shifts RhO₆ groups"}, {"frequency_cm-1": 168, "symmetry": "Ag", "relative_intensity": null, "raman_active": true, "kinetic_energy": "La 75%, O 25%"}, {"frequency_cm-1": 170, "symmetry": "Eu (⊥ c)", "relative_intensity": 2, "raman_active": false, "kinetic_energy": "La 91%"}, {"frequency_cm-1": 174, "symmetry": "Eg", "relative_intensity": null, "raman_active": true, "kinetic_energy": "O 83%, La 17%", "motion": "turns RhO₆ groups"}, {"frequency_cm-1": 188, "symmetry": "Au (∥ c)", "relative_intensity": 0, "raman_active": false, "kinetic_energy": "La 95%"}, {"frequency_cm-1": 199, "symmetry": "Ag", "relative_intensity": null, "raman_active": true, "kinetic_energy": "O 74%, La 26%", "motion": "turns RhO₆ groups"}, {"frequency_cm-1": 212, "symmetry": "Eg", "relative_intensity": null, "raman_active": true, "kinetic_energy": "La 77%, O 23%"}, {"frequency_cm-1": 236, "symmetry": "Eu (⊥ c)", "relative_intensity": 3, "raman_active": false, "kinetic_energy": "O 96%", "motion": "bends RhO₆ groups"}, {"frequency_cm-1": 264, "symmetry": "Au (∥ c)", "relative_intensity": 51, "raman_active": false, "kinetic_energy": "O 89%", "motion": "stretches La–O"}, {"frequency_cm-1": 275, "symmetry": "Eg", "relative_intensity": null, "raman_active": true, "kinetic_energy": "O 94%", "motion": "stretches La–O"}, {"frequency_cm-1": 284, "symmetry": "Ag", "relative_intensity": null, "raman_active": true, "kinetic_energy": "O 99%", "motion": "stretches La–O"}, {"frequency_cm-1": 286, "symmetry": "Eu (⊥ c)", "relative_intensity": 49, "raman_active": false, "kinetic_energy": "O 94%", "motion": "stretches La–O"}, {"frequency_cm-1": 290, "symmetry": "Au (∥ c)", "relative_intensity": 14, "raman_active": false, "kinetic_energy": "O 95%", "motion": "stretches La–O"}, {"frequency_cm-1": 308, "symmetry": "Eg", "relative_intensity": null, "raman_active": true, "kinetic_energy": "O 93%", "motion": "stretches La–O"}, {"frequency_cm-1": 317, "symmetry": "Eu (⊥ c)", "relative_intensity": 100, "raman_active": false, "kinetic_energy": "O 86%", "motion": "stretches La–O"}, {"frequency_cm-1": 343, "symmetry": "Au (∥ c)", "relative_intensity": 0, "raman_active": false, "kinetic_energy": "O 93%", "motion": "bends RhO₆ groups"}, {"frequency_cm-1": 347, "symmetry": "Ag", "relative_intensity": null, "raman_active": true, "kinetic_energy": "O 100%", "motion": "bends RhO₆ groups"}, {"frequency_cm-1": 352, "symmetry": "Au (∥ c)", "relative_intensity": 13, "raman_active": false, "kinetic_energy": "O 85%", "motion": "stretches La–O"}, {"frequency_cm-1": 362, "symmetry": "Eg", "relative_intensity": null, "raman_active": true, "kinetic_energy": "O 99%", "motion": "bends RhO₆ groups"}, {"frequency_cm-1": 366, "symmetry": "Ag", "relative_intensity": null, "raman_active": true, "kinetic_energy": "O 98%", "motion": "stretches La–O"}, {"frequency_cm-1": 368, "symmetry": "Eu (⊥ c)", "relative_intensity": 15, "raman_active": false, "kinetic_energy": "O 65%, Rh 33%", "motion": "bends RhO₆ groups"}, {"frequency_cm-1": 392, "symmetry": "Au (∥ c)", "relative_intensity": 12, "raman_active": false, "kinetic_energy": "O 94%", "motion": "stretches La–O"}, {"frequency_cm-1": 434, "symmetry": "Eg", "relative_intensity": null, "raman_active": true, "kinetic_energy": "O 99%", "motion": "stretches Rh–O antisymmetrically"}, {"frequency_cm-1": 441, "symmetry": "Ag", "relative_intensity": null, "raman_active": true, "kinetic_energy": "O 99%", "motion": "stretches La–O"}, {"frequency_cm-1": 461, "symmetry": "Eu (⊥ c)", "relative_intensity": 33, "raman_active": false, "kinetic_energy": "O 92%", "motion": "stretches Rh–O antisymmetrically"}, {"frequency_cm-1": 511, "symmetry": "Au (∥ c)", "relative_intensity": 6, "raman_active": false, "kinetic_energy": "O 92%"}, {"frequency_cm-1": 517, "symmetry": "Eu (⊥ c)", "relative_intensity": 11, "raman_active": false, "kinetic_energy": "O 97%", "motion": "stretches La–O"}, {"frequency_cm-1": 550, "symmetry": "Eg", "relative_intensity": null, "raman_active": true, "kinetic_energy": "O 99%", "motion": "stretches La–O"}, {"frequency_cm-1": 613, "symmetry": "Ag", "relative_intensity": null, "raman_active": true, "kinetic_energy": "O 100%", "motion": "stretches Rh–O symmetrically"}]}, "ground_state": {"method": "r²SCAN", "program": "dft", "energy_above_hull_meV_per_atom": 45, "magnetic_order": "ferromagnetic", "kind_of_order_is_decided_in_this_method": false}, "notes_on_the_results": {"notes": ["The Born charges, as means over directions and each element's atoms, are 4.40 for La, 7.21 for Rh and −2.80 for O. A line's dipole needn't follow from the mean Born charges, since their principal values run from −4.63 to −1.57 for O.", "The remaining notes are on the crystal's structure and ground state.", "The magnetic order is undecided, since the lowest states are too close to rank with confidence.", "The gap depends on the order: in r²SCAN and on the same k-points, another state, with opposed spins and no net moment, has a gap that is 0.06 eV wider.", "Without a U, the gap in r²SCAN of a compound with moments on an open d shell can be several times too narrow.", "The ground state leaves out spin–orbit coupling, which is strong on Rh, and can change or remove the moments, and with them the order and any gap."]}, "run_times": {"this_property": ["r²SCAN finite-difference Γ-point phonons with their ground state (19 atoms, 162 k-points, spin-polarised): 11 min on 16 vCPUs (AMD EPYC).", "r²SCAN single point with Berry-phase polarisation, 20 runs (19 atoms, 6×6×6 k-mesh, spin-polarised): 19 to 67 s each on 16 vCPUs, summing to 18 min.", "HSE06 single point (19 atoms, 54 k-points, spin-polarised): 72 s on 16 vCPUs (AMD EPYC).", "HSE06 DFPT permittivity and Born charges with their ground state (19 atoms, 54 k-points, further k-points of its own for the field's response, spin-polarised): 8.9 min on 32 vCPUs (Intel Xeon).", "Together these used 13 vCPU-hours."]}}